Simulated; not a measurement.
{"series": "Reductive elimination of H–Cl from MHCl2, in the gas", "what_changes": "the central atom, M", "about": "These values are gathered from the members' own records, and the series may have further members that aren't given here. A pair of members is compared in the methods that have both. The methods disagree on it if two put it in opposite orders, each by more than any stated margin, and it's otherwise too close to tell if one is within that margin. Signs are counted likewise. A percentage is null where the mean size is within the margin. Agreement between methods doesn't show that they're right.", "quantities": [{"quantity": "the reaction's enthalpy at 298 K, in kJ/mol", "methods_and_checks": ["Single points, in Gaussian bases, on PBE0-D3(BJ) structures, with shared vibrational and spin–orbit terms. CCSD(T) is in a triple-zeta basis, with MP2's correction to quadruple zeta. A member may never have been made. The check that follows covers only the members that are marked as within it. On 16 measured enthalpies of reductive elimination (of H2, CH4, SiH4 or a halogen, mostly from groups 13 and 14), ωB97M-V is off by a mean of 11 kJ/mol (3.7%), and passes the marks that were set beforehand."], "members": [{"member": "RuHCl2", "note": "ωB97M-V's reaction energy is 28 kJ/mol below CCSD(T)'s 208 (both electronic), so the main value is unsure. RuCl has a degenerate ground state, whose spin–orbit lowering (about 17 kJ/mol to first order) is treated only roughly, and may be missed in part or wholly. Every method shares that error. The DFT code warned of RuCl in CCSD(T) (reference not lowest), so that method's value is less sure.", "ωB97M-V": 179.7, "PBE0-D3(BJ)": 205.7, "r²SCAN-D4": 242.1, "ωB97M(2)": 199.6, "CCSD(T)": 207.2}, {"member": "RhHCl2", "note": "ωB97M-V's reaction energy is 31 kJ/mol below CCSD(T)'s 123 (both electronic), so the main value is unsure. In ωB97M-V the singlet of RhHCl2 is only 7 kJ/mol higher, which is too little to be sure of its spin. RhCl has a degenerate ground state, whose spin–orbit lowering (about 14 kJ/mol to first order) is treated only roughly, and may be missed in part or wholly. Every method shares that error. CCSD(T) is unsure for RhHCl2, whose T1 diagnostic is 0.041. The DFT code warned of RhHCl2 in CCSD(T) (reference not lowest), so that method's value is less sure.", "ωB97M-V": 91.3, "PBE0-D3(BJ)": 118.3, "r²SCAN-D4": 166.7, "ωB97M(2)": 112.8, "CCSD(T)": 121.9}, {"member": "IrHCl2", "note": "IrCl has a degenerate ground state, whose spin–orbit lowering (about 63 kJ/mol to first order) is treated only roughly, and may be missed in part or wholly. Every method shares that error. The DFT code warned of IrHCl2 in CCSD(T) (reference not lowest), so that method's value is less sure. Its own record has more doubts.", "ωB97M-V": 221.7, "PBE0-D3(BJ)": 247.4, "r²SCAN-D4": 270.0, "ωB97M(2)": 243.3, "CCSD(T)": 236.3}], "agreement": {"margin": 4.0, "all methods": {"on_each_member's_sign": {"agree": 3, "disagree": 0}, "on_each_pair's_order": {"agree": 3, "disagree": 0}}, "PBE0-D3(BJ) against ωB97M-V": {"on_each_member's_sign": {"agree": 3, "disagree": 0}, "on_each_pair's_order": {"agree": 3, "disagree": 0}, "mean_difference": 26.2, "mean_absolute_difference_as_percent_of_the_mean_size": 16.0, "mean_absolute_difference_in_changes_between_members_as_percent_of_their_mean_size": 1.0}, "r²SCAN-D4 against ωB97M-V": {"on_each_member's_sign": {"agree": 3, "disagree": 0}, "on_each_pair's_order": {"agree": 3, "disagree": 0}, "mean_difference": 62.0, "mean_absolute_difference_as_percent_of_the_mean_size": 37.8, "mean_absolute_difference_in_changes_between_members_as_percent_of_their_mean_size": 20.8}, "ωB97M(2) against ωB97M-V": {"on_each_member's_sign": {"agree": 3, "disagree": 0}, "on_each_pair's_order": {"agree": 3, "disagree": 0}, "mean_difference": 21.0, "mean_absolute_difference_as_percent_of_the_mean_size": 12.8, "mean_absolute_difference_in_changes_between_members_as_percent_of_their_mean_size": 1.3}, "CCSD(T) against ωB97M-V": {"on_each_member's_sign": {"agree": 3, "disagree": 0}, "on_each_pair's_order": {"agree": 3, "disagree": 0}, "mean_difference": 24.2, "mean_absolute_difference_as_percent_of_the_mean_size": 14.8, "mean_absolute_difference_in_changes_between_members_as_percent_of_their_mean_size": 12.3}}}]}